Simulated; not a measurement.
{"formula": "Hf4PtZn3", "space_group": "Pmm2", "property": "orbital make-up of the electronic states", "method": {"name": "r²SCAN, with Löwdin's projections of the states", "program": "our DFT code", "known_error": "In our tests on 61 crystals, our DFT code and VASP agreed within 0.05 eV on a centre and 1 point on a share nine times in ten, but another choice of orbitals often changes a share by 10 to 60% of itself, and typically moves a centre by 0.1 eV, or by 0.3 for an early metal's d and 0.7 for a metal's p."}, "notes": ["Our DFT code projects the states on free atoms' orbitals, made orthogonal by Löwdin's method, and our own script averages over energy, so counts and shares are approximate.", "A shell's centre is the mean energy of the middle 80% of its filled states, over all its element's atoms, and its marks are the means around their 10% and 90% points. Its count includes its share of the bonds, so a formally empty shell has one too.", "In our tests against measurement (in arXiv:1505.05245 and arXiv:2007.11150), r²SCAN put the d states of Zn and Cd 1.6 to 3.2 eV too high.", "Energies are from the Fermi level, and states are counted down to −12 eV, or −17 for Hf 5d and Zn 3d. A shell may have gaps between its marks, so its centre is a mean and needn't be a level. Weight in a distant band can pull a mark far out, and the centre too.", "Densities of states are of both spins, and are converged to about 5%, except beside narrow peaks and in dips. Those at the Fermi level are averaged over about 0.1 eV, so beside a steep edge they take in its tail.", "The rest of the states lies in shells that aren't named, such as most elements' outer s, or in no orbital, as between the atoms. Most metals' empty p shells aren't projected on, so their neighbours' counts and shares take in part of that weight.", "These states are calculated without spin–orbit coupling, which would split Hf 5d and Pt 5d."], "structure": {"cell": {"a": 3.344, "b": 4.176, "c": 10.451}, "sites": [["Hf", "1a", 0, 0, 0], ["Hf", "1b", 0, 0.5, 0.3168], ["Hf", "1c", 0.5, 0, 0.5042], ["Hf", "1d", 0.5, 0.5, 0.8087], ["Pt", "1a", 0, 0, 0.7367], ["Zn", "1b", 0, 0.5, 0.5805], ["Zn", "1c", 0.5, 0, 0.2286], ["Zn", "1d", 0.5, 0.5, 0.0833]], "relaxed_in": "r²SCAN", "starting_structure": "a calculated one from the Alexandria database"}, "values": {"filled_shells": {"Hf 5d": {"electrons_per_atom": 3.3, "centre_eV": -2.03, "lower_mark_eV": -5.6, "upper_mark_eV": -0.3}, "Pt 5d": {"electrons_per_atom": 8.8, "centre_eV": -4.37, "lower_mark_eV": -5.5, "upper_mark_eV": -2.8}, "Zn 3d": {"electrons_per_atom": 9.9, "centre_eV": -7.38, "lower_mark_eV": -7.7, "upper_mark_eV": -6.9}}, "states_at_the_fermi_level_per_eV_per_atom": 0.68, "mean_states_per_eV_per_atom_in_ranges_from_the_fermi_level": {"−1.5 to 0 eV": 0.74, "−0.3 to 0 eV": 0.72, "0 to 0.3 eV": 0.73, "0 to 1.5 eV": 0.65}, "shares_at_the_fermi_level_percent": {"Hf 5d": 75, "Pt 5d": 5, "Zn 3d": 1, "the rest": 19}, "states_at_the_fermi_level_per_eV_per_atom_of_its_element": {"Hf 5d": 1.02, "Pt 5d": 0.25, "Zn 3d": 0.024}}, "ground_state": {"method": "r²SCAN", "program": "our DFT code", "energy_above_hull_meV_per_atom": 47, "magnetic_order": "none"}, "notes_on_the_results": {"notes": ["Within 1.5 eV of the Fermi level the density of states, per eV and atom and averaged over about 0.1 eV, is highest (1.03) at −0.60 eV. It stays above half of that from −1.33 to +1.33 eV. Within 1.5 eV of the Fermi level it is lowest (0.48) at the upper end of that range."]}, "run_times": {"this_property": ["Our DFT code, r²SCAN single point with density of states (8 atoms, 396 k-points, 2,240-point k-mesh for the density of states): 75 s on 16 vCPUs (AMD EPYC)."]}}